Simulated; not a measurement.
{"formula": "YMg5Ir2", "space_group": "Immm", "property": "electric field gradients and quadrupole couplings", "method": {"name": "r²SCAN", "program": "dft", "known_error": "These runs use's own PAW data, which differ from the ground state's."}, "notes": ["The gradients are for atoms at rest. Vzz is the tensor's principal value of largest size. A coupling is the size of eQVzz/h, for the isotope's tabulated quadrupole moment Q (Stone, IAEA, INDC(NDS)-0833, 2021). A site's number counts its element's sites in the structure's order.", "Spin–orbit coupling is left out, which can move the gradients at and beside Ir. In our tests it moved some heavy elements' by next to nothing, and Bi's in Bi₂Se₃ by over half."], "caution": "Some of these results are doubtful; see the notes after them.", "structure": {"cell": {"a": 4.185, "b": 8.215, "c": 9.491}, "sites": [["Y", "2a", 0, 0, 0], ["Mg", "2d", 0.5, 0, 0.5], ["Mg", "8l", 0, 0.1805, 0.3291], ["Ir", "4j", 0.5, 0, 0.2247]], "relaxed_in": "r²SCAN", "starting_structure": "a calculated one from the Alexandria database"}, "values": {"sites": {"Y": {"Vzz_1e21_V_per_m2": 12.9, "asymmetry": 0.05}, "Mg1": {"Vzz_1e21_V_per_m2": -3.8, "asymmetry": 0.19, "isotope": "25Mg", "quadrupole_coupling_size_MHz": 18.3, "highest_NQR_line_MHz": 5.45}, "Mg2": {"Vzz_1e21_V_per_m2": 1.92, "asymmetry": 0.62, "isotope": "25Mg", "quadrupole_coupling_size_MHz": 9.22, "highest_NQR_line_MHz": 2.6}, "Ir": {"Vzz_1e21_V_per_m2": -6.88, "asymmetry": 0.06, "Vzz_axis": "along b (towards a neighbouring Mg)", "isotope": "191Ir", "quadrupole_coupling_size_MHz": 136, "highest_NQR_line_MHz": 67.9}}}, "ground_state": {"method": "r²SCAN", "program": "dft", "energy_above_hull_meV_per_atom": 68, "magnetic_order": "none"}, "notes_on_the_results": {"notes": ["By Löwdin's projections in the DFT code, Ir's d orbitals hold 8.72 electrons, and dxy + dx²−y² − (dxz + dyz)/2 − dz² is −0.04, with z along the axis of Vzz. These counts move charge from anions to cations, so they compare only between sites with like neighbours, and to about 0.03 electron. A positive imbalance makes Vzz more positive, but uneven p orbitals, which aren't counted, often outweigh it.", "The gradient at Ir is less sure than the known error says.", "At Y, Mg1 and Mg2, a coarser mesh of k-points may change the gradient by up to a quarter, or by 0.04 × 10²¹ V/m² where it is small."]}, "run_times": {"this_property": ["r²SCAN single point with electric field gradients (8 atoms, 2,400 k-points): 2.1 min on 4 vCPUs (Intel Xeon).", "r²SCAN single point with electric field gradients on a coarser k-mesh as a check (8 atoms, 1,152 k-points): 76 s on 4 vCPUs (Intel Xeon).", "r²SCAN single point (8 atoms, 576 k-points): 20 s on 4 vCPUs (AMD EPYC).", "Together these used 15 vCPU-minutes."]}}